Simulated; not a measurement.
{"formula": "CuRh2Se4", "space_group": "Fd-3m", "property": "band gap", "method": {"name": "HSE06, without phonons or spin–orbit coupling", "program": "dft", "known_error": "In our tests HSE06 closed several narrow gaps, of up to 0.3 eV, and an optical one of 0.75 eV. A zero can also be false where the real crystal has a lower symmetry."}, "notes": ["The calculation keeps the crystal's symmetry, so it could miss a gap that needs orbitals or charges to order, or atoms to pair."], "values": {"band_gap_eV": 0.0}, "measured": ["Measured: band gap 0 eV (a metal, no gap).", "Measured: band gap 0 eV (spinel, a metal, no gap)."], "structure": {"origin_choice": 2, "cell": {"a": 10.303}, "sites": [["Cu", "8a", 0.125, 0.125, 0.125], ["Rh", "16d", 0.5, 0.5, 0.5], ["Se", "32e", 0.259, 0.259, 0.259]], "relaxed_in": "r²SCAN", "starting_structure": "a calculated one from the Materials Project"}, "ground_state": {"method": "r²SCAN", "program": "dft", "energy_above_hull_meV_per_atom": 0, "band_gap_eV": 0.0, "magnetic_order": "none"}, "run_times": {"this_property": ["HSE06 single point with band energies (14 atoms, 4×4×4 k-mesh, bands at 3 k-points): 95 s on 16 vCPUs (AMD EPYC).", "HSE06 single point (14 atoms, 4×4×4 k-mesh): 40 s on 16 vCPUs (AMD EPYC).", "Together these used 36 vCPU-minutes."]}}